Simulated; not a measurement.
{"formula": "Ni2CuSb", "space_group": "Fm-3m", "property": "orbital make-up of the electronic states", "method": {"name": "r²SCAN, with Löwdin's projections of the states", "program": "our DFT code", "known_error": "In our tests on 61 crystals, our DFT code and VASP agreed within 0.05 eV on a centre and 1 point on a share nine times in ten, but another choice of orbitals often changes a share by 10 to 60% of itself, and typically moves a centre by 0.1 eV, or by 0.3 for an early metal's d and 0.7 for a metal's p."}, "notes": ["Our DFT code projects the states on free atoms' orbitals, made orthogonal by Löwdin's method, and our own script averages over energy, so counts and shares are approximate.", "A shell's centre is the mean energy of the middle 80% of its filled states, over all its element's atoms, and its marks are the means around their 10% and 90% points. Its count includes its share of the bonds, so a formally empty shell has one too.", "Energies are from the Fermi level, and states are counted down to −12 eV, or −17 for Sb 5s and Sb 5p. A shell may have gaps between its marks, so its centre is a mean and needn't be a level. Weight in a distant band can pull a mark far out, and the centre too.", "Densities of states are of both spins, and are converged to about 5%, except beside narrow peaks and in dips. Those at the Fermi level are averaged over about 0.1 eV, so beside a steep edge they take in its tail.", "The rest of the states lies in shells that aren't named, such as most elements' outer s, or in no orbital, as between the atoms. Most metals' empty p shells aren't projected on, so their neighbours' counts and shares take in part of that weight.", "These states are calculated without spin–orbit coupling, which would split Sb 5p."], "structure": {"cell": {"a": 5.924}, "sites": [["Ni", "8c", 0.25, 0.25, 0.25], ["Cu", "4a", 0, 0, 0], ["Sb", "4b", 0.5, 0.5, 0.5]], "relaxed_in": "r²SCAN", "starting_structure": "a calculated one from the Materials Project"}, "values": {"filled_shells": {"Ni 3d": {"electrons_per_atom": 9.0, "centre_eV": -1.99, "lower_mark_eV": -4.0, "upper_mark_eV": -0.8}, "Cu 3d": {"electrons_per_atom": 9.8, "centre_eV": -3.14, "lower_mark_eV": -4.4, "upper_mark_eV": -1.7}, "Sb 5s": {"electrons_per_atom": 1.6, "centre_eV": -11.13, "lower_mark_eV": -12.4, "upper_mark_eV": -5.9}, "Sb 5p": {"electrons_per_atom": 3.8, "centre_eV": -5.2, "lower_mark_eV": -7.4, "upper_mark_eV": -1.6}}, "states_at_the_fermi_level_per_eV_per_atom": 0.47, "mean_states_per_eV_per_atom_in_ranges_from_the_fermi_level": {"−1.5 to 0 eV": 1.26, "−0.3 to 0 eV": 0.53, "0 to 0.3 eV": 0.42, "0 to 1.5 eV": 0.29}, "shares_at_the_fermi_level_percent": {"Ni 3d": 58, "Sb 5p": 20, "Cu 3d": 7, "Sb 5s": 3, "the rest": 12}, "states_at_the_fermi_level_per_eV_per_atom_of_its_element": {"Ni 3d": 0.54, "Cu 3d": 0.12, "Sb 5s": 0.058, "Sb 5p": 0.37}}, "ground_state": {"method": "r²SCAN", "program": "our DFT code", "energy_above_hull_meV_per_atom": 67, "magnetic_order": "none"}, "notes_on_the_results": {"notes": ["Within 1.5 eV of the Fermi level the density of states, per eV and atom and averaged over about 0.1 eV, is highest (3.10) at −1.30 eV. It stays above half of that from −2.43 to −1.12 eV. Within 1.5 eV of the Fermi level it is lowest (0.16) at the upper end of that range."]}, "run_times": {"this_property": ["Our DFT code, r²SCAN single point with density of states (4 atoms, 10×10×10 k-mesh, 19×19×19 k-mesh for the density of states): 9 s on 4 vCPUs (AMD EPYC)."]}}